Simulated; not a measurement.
{"material": "amorphous Al₀.₇Ti₀.₃O₁N₀.₄₃ on GaN", "family": "amorphous insulators on GaN and silicon carbide", "design": {"channel": "GaN", "host": "Al", "guest": "Ti", "share": 0.3, "nitrogen": 0.3}, "what": "one periodic stack of amorphous Al₀.₇Ti₀.₃O₁N₀.₄₃ and GaN(0001), with two interfaces", "formula": "Al37Ga120Ti16H18N145O59", "method": "Quenched from the melt with the learned potential PET-MAD, and partly relaxed in r²SCAN with the channel's inner planes held. The barriers use this stack's line-up, HSE06 edges for the channel, and dielectric-dependent PBE0 edges for the vibrating glass. The channel is two mirrored halves, whose backs are capped with hydrogen and face each other across a gap.", "check_against_measurements": {"summary": "Barriers for holes were compared with 18 photoemission values from three groups, mostly of simple oxides on GaN. A change of insulator within one group's values was 0.63 eV off, against 1.03 eV for predicting no change, but among the metal oxides alone it was hardly better than predicting no change. Barriers for electrons failed the same check (1.6 eV off, no better than no change), and oxynitrides, the interface's own dipole and the other properties are unchecked.", "properties": {"barrier for holes": {"bar": "missed, with an error in a change of 0.63 eV, where 0.5 was allowed and predicting no change gives 1.03", "least_change_taken_as_resolved": "0.65 eV"}}, "failed": {"barrier for electrons": "an error in a change of 1.63 eV, against a bar of 0.50 and 1.60 for predicting no change"}}, "known_limit": "Against 12 measured cases on GaN and SiC, ten of this method's conduction edges were within about 0.8 eV, as often high as low. MgO's was about 3 eV too low, and that of an oxide of Al and Ti 1.5 eV too high. So a change in the barrier for electrons between insulators was no better than predicting none.", "caveats": ["By our own rule, a cell is partly crystallised if its cations' strongest Bragg peak is over half a perfect crystal's. Glassy ones have 0.15 to 0.4 of it, and some lie between.", "The hybrid's gaps of these glasses can miss those of real films by about 2 eV either way. Silica's is 9.9 eV against a measured 8.9 (Afanas'ev and Stesmans, 2000), and MgO's barriers on GaN are 2.3 eV for holes and 0.1 for electrons, against a measured 1.2 and 2.8 (Supardan and colleagues, 2019)."], "why_null": "On GaN, this method put the conduction edge about 3 eV too low for MgO, and 1.5 eV too high for an oxide of Al and Ti, so it gives no barrier for electrons for insulators like those.", "against_photoemission": "This very pair wasn't compared. In the check's Al₀.₆₄Ti₀.₃₆O₁.₆₈ on GaN, the insulator's conduction edge over the channel's valence edge is 1.55 eV above one group's measured value, and the barrier for holes is 0.66 eV above one group's measured value. Nitrogen moves the valence edge, and this design may miss by another amount.", "quench_ps": 13.8, "partly_crystallised": false, "strongest_bragg_peak_of_the_cations": 0.212, "barriers_ev": {"electrons": null, "holes": 0.184}, "r2scan_gap_at_one_k_point_ev": 0.012, "largest_force_left_ev_angstrom": 0.142, "structure_from_learned_potential": {"lattice_angstrom": [[9.567, 5.524, 0.0], [-9.567, 5.524, 0.0], [0.0, 0.0, 46.061]], "sites_fractional": [["Ga", 0.9969, 0.5011, 0.6045], ["Ga", 0.1667, 0.8277, 0.6072], ["Ga", 0.0054, 0.0046, 0.6145], ["Ga", 0.1638, 0.3313, 0.6088], ["Ga", 0.3271, 0.6601, 0.6067], ["Ga", 0.3352, 0.16, 0.6119], ["Ga", 0.498, 0.5016, 0.6093], ["Ga", 0.6657, 0.8309, 0.6067], ["Ga", 0.5018, 0.9972, 0.6064], ["Ga", 0.6695, 0.3355, 0.6081], ["Ga", 0.8329, 0.6702, 0.6107], ["Ga", 0.8297, 0.1621, 0.6077], ["N", 0.1655, 0.6649, 0.5924], ["N", 0.3342, 0.9972, 0.595], ["N", 0.1694, 0.1652, 0.5973], ["N", 0.3299, 0.4942, 0.5944], ["N", 0.4965, 0.8278, 0.5944], ["N", 0.4974, 0.3311, 0.5973], ["N", 0.6661, 0.6645, 0.5948], ["N", 0.8381, 0.9983, 0.5958], ["N", 0.6665, 0.1662, 0.5947], ["N", 0.8309, 0.5048, 0.5937], ["N", 0.0021, 0.8377, 0.5976], ["N", 0.9966, 0.3304, 0.5954], ["Ga", 0.167, 0.6671, 0.551], ["Ga", 0.3332, 0.0003, 0.5524], ["Ga", 0.1667, 0.1654, 0.5539], ["Ga", 0.3331, 0.4988, 0.5523], ["Ga", 0.4994, 0.8324, 0.5519], ["Ga", 0.4989, 0.3328, 0.5536], ["Ga", 0.6668, 0.6658, 0.5525], ["Ga", 0.8353, 0.9997, 0.5529], ["Ga", 0.667, 0.1672, 0.5521], ["Ga", 0.8323, 0.5013, 0.552], ["Ga", 0.9995, 0.8343, 0.5537], ["Ga", 1.0, 0.3327, 0.5522], ["N", 0.0, 0.5, 0.5389], ["N", 0.1667, 0.8333, 0.5389], ["N", 0.0, 0.0, 0.5389], ["N", 0.1667, 0.3333, 0.5389], ["N", 0.3333, 0.6667, 0.5389], ["N", 0.3333, 0.1667, 0.5389], ["N", 0.5, 0.5, 0.5389], ["N", 0.6667, 0.8333, 0.5389], ["N", 0.5, 0.0, 0.5389], ["N", 0.6667, 0.3333, 0.5389], ["N", 0.8333, 0.6667, 0.5389], ["N", 0.8333, 0.1667, 0.5389], ["Ga", 0.0, 0.5, 0.4964], ["Ga", 0.1667, 0.8333, 0.4964], ["Ga", 0.0, 0.0, 0.4964], ["Ga", 0.1667, 0.3333, 0.4964], ["Ga", 0.3333, 0.6667, 0.4964], ["Ga", 0.3333, 0.1667, 0.4964], ["Ga", 0.5, 0.5, 0.4964], ["Ga", 0.6667, 0.8333, 0.4964], ["Ga", 0.5, 0.0, 0.4964], ["Ga", 0.6667, 0.3333, 0.4964], ["Ga", 0.8333, 0.6667, 0.4964], ["Ga", 0.8333, 0.1667, 0.4964], ["N", 0.1667, 0.6667, 0.4825], ["N", 0.3333, 1.0, 0.4825], ["N", 0.1667, 0.1667, 0.4825], ["N", 0.3333, 0.5, 0.4825], ["N", 0.5, 0.8333, 0.4825], ["N", 0.5, 0.3333, 0.4825], ["N", 0.6667, 0.6667, 0.4825], ["N", 0.8333, 1.0, 0.4825], ["N", 0.6667, 0.1667, 0.4825], ["N", 0.8333, 0.5, 0.4825], ["N", 0.0, 0.8333, 0.4825], ["N", 1.0, 0.3333, 0.4825], ["Ga", 0.1667, 0.6667, 0.44], ["Ga", 0.3333, 1.0, 0.44], ["Ga", 0.1667, 0.1667, 0.44], ["Ga", 0.3333, 0.5, 0.44], ["Ga", 0.5, 0.8333, 0.44], ["Ga", 0.5, 0.3333, 0.44], ["Ga", 0.6667, 0.6667, 0.44], ["Ga", 0.8333, 1.0, 0.44], ["Ga", 0.6667, 0.1667, 0.44], ["Ga", 0.8333, 0.5, 0.44], ["Ga", 0.0, 0.8333, 0.44], ["Ga", 1.0, 0.3333, 0.44], ["N", 0.0, 0.5, 0.4261], ["N", 0.1667, 0.8333, 0.4261], ["N", 0.0, 0.0, 0.4261], ["N", 0.1667, 0.3333, 0.4261], ["N", 0.3333, 0.6667, 0.4261], ["N", 0.3333, 0.1667, 0.4261], ["N", 0.5, 0.5, 0.4261], ["N", 0.6667, 0.8333, 0.4261], ["N", 0.5, 0.0, 0.4261], ["N", 0.6667, 0.3333, 0.4261], ["N", 0.8333, 0.6667, 0.4261], ["N", 0.8333, 0.1667, 0.4261], ["Ga", 0.0, 0.5, 0.3836], ["Ga", 0.1667, 0.8333, 0.3836], ["Ga", 0.0, 0.0, 0.3836], ["Ga", 0.1667, 0.3333, 0.3836], ["Ga", 0.3333, 0.6667, 0.3836], ["Ga", 0.3333, 0.1667, 0.3836], ["Ga", 0.5, 0.5, 0.3836], ["Ga", 0.6667, 0.8333, 0.3836], ["Ga", 0.5, 0.0, 0.3836], ["Ga", 0.6667, 0.3333, 0.3836], ["Ga", 0.8333, 0.6667, 0.3836], ["Ga", 0.8333, 0.1667, 0.3836], ["N", 0.1667, 0.6667, 0.3697], ["N", 0.3333, 1.0, 0.3697], ["N", 0.1667, 0.1667, 0.3697], ["N", 0.3333, 0.5, 0.3697], ["N", 0.5, 0.8333, 0.3697], ["N", 0.5, 0.3333, 0.3697], ["N", 0.6667, 0.6667, 0.3697], ["N", 0.8333, 1.0, 0.3697], ["N", 0.6667, 0.1667, 0.3697], ["N", 0.8333, 0.5, 0.3697], ["N", 0.0, 0.8333, 0.3697], ["N", 1.0, 0.3333, 0.3697], ["H", 0.3333, 1.0, 0.3476], ["H", 0.1667, 0.1667, 0.3476], ["H", 0.3333, 0.5, 0.3476], ["H", 0.5, 0.8333, 0.3476], ["H", 0.6667, 0.6667, 0.3476], ["H", 0.6667, 0.1667, 0.3476], ["H", 0.8333, 0.5, 0.3476], ["H", 0.0, 0.8333, 0.3476], ["H", 1.0, 0.3333, 0.3476], ["Ga", 0.0015, 0.5029, 0.9987], ["Ga", 0.1672, 0.8357, 0.0002], ["Ga", 0.9986, 0.0, 0.9991], ["Ga", 0.1727, 0.3414, 0.9973], ["Ga", 0.3325, 0.6673, 0.0019], ["Ga", 0.3357, 0.1696, 0.9969], ["Ga", 0.5017, 0.4997, 0.0007], ["Ga", 0.6728, 0.8344, 0.0032], ["Ga", 0.5027, 0.0044, 0.0052], ["Ga", 0.6709, 0.3362, 0.0015], ["Ga", 0.837, 0.6671, 0.9993], ["Ga", 0.8365, 0.1727, 0.9975], ["N", 0.166, 0.6692, 0.014], ["N", 0.3321, 0.0026, 0.014], ["N", 0.1676, 0.1702, 0.0105], ["N", 0.3366, 0.5015, 0.0139], ["N", 0.5038, 0.8344, 0.0143], ["N", 0.4993, 0.3321, 0.0138], ["N", 0.6693, 0.6652, 0.014], ["N", 0.8372, 0.0062, 0.0131], ["N", 0.672, 0.1704, 0.0152], ["N", 0.8375, 0.5032, 0.0143], ["N", 0.9997, 0.8356, 0.0138], ["N", 0.0065, 0.3381, 0.0125], ["Ga", 0.1657, 0.6667, 0.0565], ["Ga", 0.3319, 0.0005, 0.0567], ["Ga", 0.1673, 0.1676, 0.0552], ["Ga", 0.3334, 0.4993, 0.0566], ["Ga", 0.5002, 0.8328, 0.0574], ["Ga", 0.4995, 0.3324, 0.0563], ["Ga", 0.6673, 0.6656, 0.0568], ["Ga", 0.8349, 0.0023, 0.0563], ["Ga", 0.6689, 0.1682, 0.0571], ["Ga", 0.8345, 0.5008, 0.0565], ["Ga", 0.9997, 0.8335, 0.0563], ["Ga", 0.0013, 0.3342, 0.0555], ["N", 0.0, 0.5, 0.0703], ["N", 0.1667, 0.8333, 0.0703], ["N", 0.0, 0.0, 0.0703], ["N", 0.1667, 0.3333, 0.0703], ["N", 0.3333, 0.6667, 0.0703], ["N", 0.3333, 0.1667, 0.0703], ["N", 0.5, 0.5, 0.0703], ["N", 0.6667, 0.8333, 0.0703], ["N", 0.5, 0.0, 0.0703], ["N", 0.6667, 0.3333, 0.0703], ["N", 0.8333, 0.6667, 0.0703], ["N", 0.8333, 0.1667, 0.0703], ["Ga", 0.0, 0.5, 0.1128], ["Ga", 0.1667, 0.8333, 0.1128], ["Ga", 0.0, 0.0, 0.1128], ["Ga", 0.1667, 0.3333, 0.1128], ["Ga", 0.3333, 0.6667, 0.1128], ["Ga", 0.3333, 0.1667, 0.1128], ["Ga", 0.5, 0.5, 0.1128], ["Ga", 0.6667, 0.8333, 0.1128], ["Ga", 0.5, 0.0, 0.1128], ["Ga", 0.6667, 0.3333, 0.1128], ["Ga", 0.8333, 0.6667, 0.1128], ["Ga", 0.8333, 0.1667, 0.1128], ["N", 0.1667, 0.6667, 0.1267], ["N", 0.3333, 1.0, 0.1267], ["N", 0.1667, 0.1667, 0.1267], ["N", 0.3333, 0.5, 0.1267], ["N", 0.5, 0.8333, 0.1267], ["N", 0.5, 0.3333, 0.1267], ["N", 0.6667, 0.6667, 0.1267], ["N", 0.8333, 1.0, 0.1267], ["N", 0.6667, 0.1667, 0.1267], ["N", 0.8333, 0.5, 0.1267], ["N", 0.0, 0.8333, 0.1267], ["N", 1.0, 0.3333, 0.1267], ["Ga", 0.1667, 0.6667, 0.1692], ["Ga", 0.3333, 1.0, 0.1692], ["Ga", 0.1667, 0.1667, 0.1692], ["Ga", 0.3333, 0.5, 0.1692], ["Ga", 0.5, 0.8333, 0.1692], ["Ga", 0.5, 0.3333, 0.1692], ["Ga", 0.6667, 0.6667, 0.1692], ["Ga", 0.8333, 1.0, 0.1692], ["Ga", 0.6667, 0.1667, 0.1692], ["Ga", 0.8333, 0.5, 0.1692], ["Ga", 0.0, 0.8333, 0.1692], ["Ga", 1.0, 0.3333, 0.1692], ["N", 0.0, 0.5, 0.1831], ["N", 0.1667, 0.8333, 0.1831], ["N", 0.0, 0.0, 0.1831], ["N", 0.1667, 0.3333, 0.1831], ["N", 0.3333, 0.6667, 0.1831], ["N", 0.3333, 0.1667, 0.1831], ["N", 0.5, 0.5, 0.1831], ["N", 0.6667, 0.8333, 0.1831], ["N", 0.5, 0.0, 0.1831], ["N", 0.6667, 0.3333, 0.1831], ["N", 0.8333, 0.6667, 0.1831], ["N", 0.8333, 0.1667, 0.1831], ["Ga", 0.0, 0.5, 0.2255], ["Ga", 0.1667, 0.8333, 0.2255], ["Ga", 0.0, 0.0, 0.2255], ["Ga", 0.1667, 0.3333, 0.2255], ["Ga", 0.3333, 0.6667, 0.2255], ["Ga", 0.3333, 0.1667, 0.2255], ["Ga", 0.5, 0.5, 0.2255], ["Ga", 0.6667, 0.8333, 0.2255], ["Ga", 0.5, 0.0, 0.2255], ["Ga", 0.6667, 0.3333, 0.2255], ["Ga", 0.8333, 0.6667, 0.2255], ["Ga", 0.8333, 0.1667, 0.2255], ["N", 0.1667, 0.6667, 0.2394], ["N", 0.3333, 1.0, 0.2394], ["N", 0.1667, 0.1667, 0.2394], ["N", 0.3333, 0.5, 0.2394], ["N", 0.5, 0.8333, 0.2394], ["N", 0.5, 0.3333, 0.2394], ["N", 0.6667, 0.6667, 0.2394], ["N", 0.8333, 1.0, 0.2394], ["N", 0.6667, 0.1667, 0.2394], ["N", 0.8333, 0.5, 0.2394], ["N", 0.0, 0.8333, 0.2394], ["N", 1.0, 0.3333, 0.2394], ["H", 0.3333, 1.0, 0.2616], ["H", 0.1667, 0.1667, 0.2616], ["H", 0.3333, 0.5, 0.2616], ["H", 0.5, 0.8333, 0.2616], ["H", 0.6667, 0.6667, 0.2616], ["H", 0.6667, 0.1667, 0.2616], ["H", 0.8333, 0.5, 0.2616], ["H", 0.0, 0.8333, 0.2616], ["H", 1.0, 0.3333, 0.2616], ["O", 0.0265, 0.0088, 0.8091], ["O", 0.2713, 0.6077, 0.6451], ["N", 0.6995, 0.9326, 0.8097], ["N", 0.4529, 0.9071, 0.8028], ["Al", 0.8034, 0.6151, 0.7842], ["N", 0.8265, 0.6098, 0.7461], ["Al", 0.9805, 0.1838, 0.6666], ["N", 0.0039, 0.5135, 0.9555], ["O", 0.511, 0.4858, 0.9589], ["O", 0.7781, 0.8167, 0.6949], ["Al", 0.3902, 0.3801, 0.8595], ["Ti", 0.645, 0.7248, 0.83], ["N", 0.2522, 0.0208, 0.8299], ["N", 0.3299, 0.1116, 0.6532], ["Al", 0.7472, 0.9115, 0.8842], ["Ti", 0.5426, 0.819, 0.7824], ["Al", 0.1266, 0.7064, 0.8728], ["O", 0.2102, 0.3018, 0.7421], ["Al", 0.6695, 0.4917, 0.9463], ["N", 0.9577, 0.5328, 0.6962], ["O", 0.7318, 0.0464, 0.9022], ["O", 0.9177, 0.9986, 0.8702], ["Al", 0.9155, 0.541, 0.8376], ["O", 0.7139, 0.8529, 0.7575], ["N", 0.8299, 0.6621, 0.9562], ["Al", 0.4973, 0.457, 0.7028], ["N", 0.5457, 0.0337, 0.8582], ["Al", 0.0042, 0.6765, 0.9418], ["O", 0.4118, 0.3636, 0.8199], ["O", 0.1464, 0.8261, 0.7927], ["O", 0.202, 0.2182, 0.8543], ["O", 0.682, 0.433, 0.79], ["Al", 0.8363, 0.3437, 0.9442], ["O", 0.1463, 0.3241, 0.6505], ["N", 0.1564, 0.713, 0.7416], ["O", 0.9844, 0.9671, 0.9565], ["O", 0.0138, 0.2724, 0.8848], ["Ti", 0.9159, 0.3648, 0.7192], ["O", 0.4683, 0.8528, 0.9141], ["N", 0.0246, 0.0365, 0.6593], ["N", 0.6959, 0.1614, 0.8548], ["Al", 0.1753, 0.5351, 0.944], ["Al", 0.5782, 0.3575, 0.8219], ["O", 0.5194, 0.1716, 0.813], ["O", 0.2179, 0.5888, 0.7972], ["Al", 0.5155, 0.1593, 0.9499], ["O", 0.2846, 0.4786, 0.8532], ["O", 0.6372, 0.9519, 0.7002], ["N", 0.3378, 0.1463, 0.9546], ["O", 0.9545, 0.2435, 0.6996], ["Al", 0.4626, 0.847, 0.8424], ["Ti", 0.2289, 0.1565, 0.677], ["Al", 0.1338, 0.4488, 0.8745], ["O", 0.8166, 0.1291, 0.6486], ["O", 0.5338, 0.6315, 0.6996], ["O", 0.0555, 0.7045, 0.9062], ["N", 0.4728, 0.2669, 0.8673], ["Al", 0.3045, 0.7083, 0.7222], ["Ti", 0.8095, 0.5091, 0.6679], ["O", 0.4891, 0.5455, 0.6484], ["O", 0.4945, 0.3761, 0.7364], ["O", 0.1666, 0.3172, 0.8002], ["O", 0.0322, 0.5131, 0.8591], ["Ti", 0.2227, 0.906, 0.7234], ["Al", 0.1221, 0.6609, 0.781], ["Al", 0.4241, 0.1047, 0.8478], ["Al", 0.9796, 0.6689, 0.7238], ["Al", 0.8525, 0.9394, 0.7892], ["O", 0.5111, 0.989, 0.648], ["N", 0.5227, 0.1548, 0.9109], ["O", 0.3346, 0.357, 0.686], ["Al", 0.6841, 0.4383, 0.7337], ["O", 0.4752, 0.613, 0.9119], ["N", 0.8185, 0.6823, 0.6527], ["N", 0.6716, 0.3345, 0.9597], ["O", 0.7087, 0.3572, 0.6471], ["O", 0.3613, 0.9949, 0.7527], ["Al", 0.8309, 0.2138, 0.8852], ["N", 0.3078, 0.7567, 0.8645], ["O", 0.6554, 0.4867, 0.9076], ["O", 0.2649, 0.1087, 0.7141], ["N", 0.1721, 0.0503, 0.9049], ["O", 0.6534, 0.8345, 0.6471], ["N", 0.3361, 0.6825, 0.9607], ["Al", 0.6516, 0.6907, 0.6664], ["Al", 0.8159, 0.8183, 0.945], ["Al", 0.6583, 0.984, 0.6632], ["O", 0.7589, 0.7871, 0.9078], ["O", 0.4581, 0.7573, 0.7417], ["O", 0.7379, 0.4339, 0.848], ["Al", 0.6207, 0.62, 0.8933], ["O", 0.9934, 0.5358, 0.6438], ["Ti", 0.6423, 0.8167, 0.7207], ["O", 0.3259, 0.8602, 0.6966], ["Ti", 0.1369, 0.6349, 0.6682], ["N", 0.492, 0.655, 0.8047], ["O", 0.9424, 0.5496, 0.7973], ["Al", 0.3733, 0.4589, 0.9341], ["O", 0.7971, 0.2408, 0.7981], ["O", 0.2181, 0.5459, 0.9063], ["O", 0.1996, 0.81, 0.6471], ["O", 0.0153, 0.7259, 0.846], ["O", 0.2409, 0.5715, 0.6959], ["O", 0.337, 0.3481, 0.9031], ["N", 0.0549, 0.8349, 0.7025], ["Ti", 0.3418, 0.9949, 0.7912], ["Ti", 0.2126, 0.1558, 0.8142], ["Al", 0.1565, 0.9952, 0.9437], ["N", 0.7504, 0.3185, 0.7373], ["Al", 0.0455, 0.8599, 0.82], ["O", 0.8454, 0.204, 0.9587], ["Al", 0.8265, 0.3771, 0.775], ["O", 0.6732, 0.8305, 0.9614], ["O", 0.6621, 0.4722, 0.695], ["O", 0.9999, 0.3982, 0.757], ["Al", 0.3495, 0.9564, 0.6628], ["Ti", 0.301, 0.4999, 0.8121], ["O", 0.1382, 0.8364, 0.9592], ["N", 0.8234, 0.7565, 0.808], ["Ti", 0.66, 0.0939, 0.816], ["O", 0.5719, 0.5547, 0.8574], ["Al", 0.5559, 0.0201, 0.898], ["Al", 0.3228, 0.2333, 0.7443], ["Ti", 0.0819, 0.1316, 0.8831], ["Al", 0.3051, 0.4897, 0.6674], ["Ti", 0.3612, 0.1879, 0.9074], ["Al", 0.9358, 0.8545, 0.6776], ["N", 0.5859, 0.7957, 0.8637], ["O", 0.2148, 0.3999, 0.9557], ["O", 0.9435, 0.0943, 0.7665], ["O", 0.8073, 0.3393, 0.9046], ["O", 0.512, 0.0054, 0.964], ["Al", 0.6555, 0.3438, 0.8847], ["Ti", 0.0679, 0.2711, 0.7649], ["Al", 0.3943, 0.6966, 0.8909], ["Ti", 0.5008, 0.8339, 0.9523], ["O", 0.2945, 0.1533, 0.7786]]}, "structure_after_r2scan": {"lattice_angstrom": [[9.567, 5.524, 0.0], [-9.567, 5.524, 0.0], [0.0, 0.0, 46.061]], "sites_fractional": [["Ga", 0.9954, 0.5018, 0.6055], ["Ga", 0.166, 0.8277, 0.6074], ["Ga", 0.004, 0.0038, 0.6148], ["Ga", 0.1625, 0.3312, 0.6092], ["Ga", 0.3252, 0.6594, 0.6073], ["Ga", 0.3338, 0.1595, 0.6123], ["Ga", 0.4966, 0.5014, 0.6098], ["Ga", 0.664, 0.8305, 0.6072], ["Ga", 0.5002, 0.9971, 0.6069], ["Ga", 0.6684, 0.3351, 0.6086], ["Ga", 0.8317, 0.67, 0.6111], ["Ga", 0.8282, 0.1619, 0.6082], ["N", 0.1642, 0.6643, 0.5926], ["N", 0.3336, 0.9976, 0.595], ["N", 0.1681, 0.1652, 0.5974], ["N", 0.3285, 0.494, 0.5946], ["N", 0.4951, 0.8278, 0.5947], ["N", 0.4965, 0.3312, 0.5975], ["N", 0.6645, 0.6647, 0.595], ["N", 0.8363, 0.998, 0.5959], ["N", 0.6652, 0.1657, 0.5948], ["N", 0.8293, 0.5042, 0.5938], ["N", 0.0012, 0.8374, 0.5975], ["N", 0.9952, 0.3307, 0.5958], ["Ga", 0.1668, 0.6669, 0.5513], ["Ga", 0.3333, 0.0003, 0.5526], ["Ga", 0.1667, 0.1655, 0.554], ["Ga", 0.3329, 0.4988, 0.5525], ["Ga", 0.4992, 0.8323, 0.5522], ["Ga", 0.4989, 0.3329, 0.5538], ["Ga", 0.6667, 0.6658, 0.5528], ["Ga", 0.8351, 0.9996, 0.5532], ["Ga", 0.6669, 0.1671, 0.5523], ["Ga", 0.8324, 0.5013, 0.5522], ["Ga", 0.9994, 0.8343, 0.5539], ["Ga", 0.9998, 0.3329, 0.5526], ["N", 0.0, 0.5, 0.5389], ["N", 0.1667, 0.8333, 0.5389], ["N", 0.0, 0.0, 0.5389], ["N", 0.1667, 0.3333, 0.5389], ["N", 0.3333, 0.6667, 0.5389], ["N", 0.3333, 0.1667, 0.5389], ["N", 0.5, 0.5, 0.5389], ["N", 0.6667, 0.8333, 0.5389], ["N", 0.5, 0.0, 0.5389], ["N", 0.6667, 0.3333, 0.5389], ["N", 0.8333, 0.6667, 0.5389], ["N", 0.8333, 0.1667, 0.5389], ["Ga", 0.0, 0.5, 0.4964], ["Ga", 0.1667, 0.8333, 0.4964], ["Ga", 0.0, 0.0, 0.4964], ["Ga", 0.1667, 0.3333, 0.4964], ["Ga", 0.3333, 0.6667, 0.4964], ["Ga", 0.3333, 0.1667, 0.4964], ["Ga", 0.5, 0.5, 0.4964], ["Ga", 0.6667, 0.8333, 0.4964], ["Ga", 0.5, 0.0, 0.4964], ["Ga", 0.6667, 0.3333, 0.4964], ["Ga", 0.8333, 0.6667, 0.4964], ["Ga", 0.8333, 0.1667, 0.4964], ["N", 0.1667, 0.6667, 0.4825], ["N", 0.3333, 1.0, 0.4825], ["N", 0.1667, 0.1667, 0.4825], ["N", 0.3333, 0.5, 0.4825], ["N", 0.5, 0.8333, 0.4825], ["N", 0.5, 0.3333, 0.4825], ["N", 0.6667, 0.6667, 0.4825], ["N", 0.8333, 1.0, 0.4825], ["N", 0.6667, 0.1667, 0.4825], ["N", 0.8333, 0.5, 0.4825], ["N", 0.0, 0.8333, 0.4825], ["N", 1.0, 0.3333, 0.4825], ["Ga", 0.1667, 0.6667, 0.44], ["Ga", 0.3333, 1.0, 0.44], ["Ga", 0.1667, 0.1667, 0.44], ["Ga", 0.3333, 0.5, 0.44], ["Ga", 0.5, 0.8333, 0.44], ["Ga", 0.5, 0.3333, 0.44], ["Ga", 0.6667, 0.6667, 0.44], ["Ga", 0.8333, 1.0, 0.44], ["Ga", 0.6667, 0.1667, 0.44], ["Ga", 0.8333, 0.5, 0.44], ["Ga", 0.0, 0.8333, 0.44], ["Ga", 1.0, 0.3333, 0.44], ["N", 0.0, 0.5, 0.4261], ["N", 0.1667, 0.8333, 0.4261], ["N", 0.0, 0.0, 0.4261], ["N", 0.1667, 0.3333, 0.4261], ["N", 0.3333, 0.6667, 0.4261], ["N", 0.3333, 0.1667, 0.4261], ["N", 0.5, 0.5, 0.4261], ["N", 0.6667, 0.8333, 0.4261], ["N", 0.5, 0.0, 0.4261], ["N", 0.6667, 0.3333, 0.4261], ["N", 0.8333, 0.6667, 0.4261], ["N", 0.8333, 0.1667, 0.4261], ["Ga", 0.0, 0.5, 0.3836], ["Ga", 0.1667, 0.8333, 0.3836], ["Ga", 0.0, 0.0, 0.3836], ["Ga", 0.1667, 0.3333, 0.3836], ["Ga", 0.3333, 0.6667, 0.3836], ["Ga", 0.3333, 0.1667, 0.3836], ["Ga", 0.5, 0.5, 0.3836], ["Ga", 0.6667, 0.8333, 0.3836], ["Ga", 0.5, 0.0, 0.3836], ["Ga", 0.6667, 0.3333, 0.3836], ["Ga", 0.8333, 0.6667, 0.3836], ["Ga", 0.8333, 0.1667, 0.3836], ["N", 0.1667, 0.6667, 0.3697], ["N", 0.3333, 1.0, 0.3697], ["N", 0.1667, 0.1667, 0.3697], ["N", 0.3333, 0.5, 0.3697], ["N", 0.5, 0.8333, 0.3697], ["N", 0.5, 0.3333, 0.3697], ["N", 0.6667, 0.6667, 0.3697], ["N", 0.8333, 1.0, 0.3697], ["N", 0.6667, 0.1667, 0.3697], ["N", 0.8333, 0.5, 0.3697], ["N", 0.0, 0.8333, 0.3697], ["N", 1.0, 0.3333, 0.3697], ["H", 0.3333, 1.0, 0.3476], ["H", 0.1667, 0.1667, 0.3476], ["H", 0.3333, 0.5, 0.3476], ["H", 0.5, 0.8333, 0.3476], ["H", 0.6667, 0.6667, 0.3476], ["H", 0.6667, 0.1667, 0.3476], ["H", 0.8333, 0.5, 0.3476], ["H", 0.0, 0.8333, 0.3476], ["H", 1.0, 0.3333, 0.3476], ["Ga", 0.0013, 0.5025, 0.9985], ["Ga", 0.167, 0.8357, 0.0003], ["Ga", 0.9981, 0.9998, 0.9994], ["Ga", 0.1732, 0.3414, 0.9971], ["Ga", 0.3322, 0.6675, 0.0021], ["Ga", 0.3345, 0.1683, 0.9975], ["Ga", 0.5016, 0.4991, 0.0006], ["Ga", 0.6721, 0.8341, 0.0033], ["Ga", 0.5029, 0.0037, 0.005], ["Ga", 0.6701, 0.3358, 0.0009], ["Ga", 0.8371, 0.667, 0.9992], ["Ga", 0.8367, 0.1732, 0.9978], ["N", 0.1652, 0.669, 0.0142], ["N", 0.3322, 0.001, 0.0144], ["N", 0.1667, 0.1703, 0.0111], ["N", 0.337, 0.5014, 0.014], ["N", 0.5037, 0.8342, 0.0148], ["N", 0.4996, 0.3322, 0.014], ["N", 0.6693, 0.665, 0.0141], ["N", 0.8367, 0.0062, 0.0133], ["N", 0.6718, 0.1707, 0.0151], ["N", 0.837, 0.5025, 0.0141], ["N", 0.9997, 0.8354, 0.0142], ["N", 0.0073, 0.3385, 0.0126], ["Ga", 0.1653, 0.6667, 0.0565], ["Ga", 0.3319, 0.0002, 0.0567], ["Ga", 0.167, 0.1678, 0.0552], ["Ga", 0.3334, 0.4991, 0.0565], ["Ga", 0.5002, 0.8329, 0.0575], ["Ga", 0.4996, 0.3324, 0.0563], ["Ga", 0.6672, 0.6654, 0.0567], ["Ga", 0.8349, 0.0024, 0.0563], ["Ga", 0.6688, 0.1684, 0.057], ["Ga", 0.8343, 0.5006, 0.0564], ["Ga", 0.9995, 0.8333, 0.0564], ["Ga", 0.0015, 0.3344, 0.0554], ["N", 0.0, 0.5, 0.0703], ["N", 0.1667, 0.8333, 0.0703], ["N", 0.0, 0.0, 0.0703], ["N", 0.1667, 0.3333, 0.0703], ["N", 0.3333, 0.6667, 0.0703], ["N", 0.3333, 0.1667, 0.0703], ["N", 0.5, 0.5, 0.0703], ["N", 0.6667, 0.8333, 0.0703], ["N", 0.5, 0.0, 0.0703], ["N", 0.6667, 0.3333, 0.0703], ["N", 0.8333, 0.6667, 0.0703], ["N", 0.8333, 0.1667, 0.0703], ["Ga", 0.0, 0.5, 0.1128], ["Ga", 0.1667, 0.8333, 0.1128], ["Ga", 0.0, 0.0, 0.1128], ["Ga", 0.1667, 0.3333, 0.1128], ["Ga", 0.3333, 0.6667, 0.1128], ["Ga", 0.3333, 0.1667, 0.1128], ["Ga", 0.5, 0.5, 0.1128], ["Ga", 0.6667, 0.8333, 0.1128], ["Ga", 0.5, 0.0, 0.1128], ["Ga", 0.6667, 0.3333, 0.1128], ["Ga", 0.8333, 0.6667, 0.1128], ["Ga", 0.8333, 0.1667, 0.1128], ["N", 0.1667, 0.6667, 0.1267], ["N", 0.3333, 1.0, 0.1267], ["N", 0.1667, 0.1667, 0.1267], ["N", 0.3333, 0.5, 0.1267], ["N", 0.5, 0.8333, 0.1267], ["N", 0.5, 0.3333, 0.1267], ["N", 0.6667, 0.6667, 0.1267], ["N", 0.8333, 1.0, 0.1267], ["N", 0.6667, 0.1667, 0.1267], ["N", 0.8333, 0.5, 0.1267], ["N", 0.0, 0.8333, 0.1267], ["N", 1.0, 0.3333, 0.1267], ["Ga", 0.1667, 0.6667, 0.1692], ["Ga", 0.3333, 1.0, 0.1692], ["Ga", 0.1667, 0.1667, 0.1692], ["Ga", 0.3333, 0.5, 0.1692], ["Ga", 0.5, 0.8333, 0.1692], ["Ga", 0.5, 0.3333, 0.1692], ["Ga", 0.6667, 0.6667, 0.1692], ["Ga", 0.8333, 1.0, 0.1692], ["Ga", 0.6667, 0.1667, 0.1692], ["Ga", 0.8333, 0.5, 0.1692], ["Ga", 0.0, 0.8333, 0.1692], ["Ga", 1.0, 0.3333, 0.1692], ["N", 0.0, 0.5, 0.1831], ["N", 0.1667, 0.8333, 0.1831], ["N", 0.0, 0.0, 0.1831], ["N", 0.1667, 0.3333, 0.1831], ["N", 0.3333, 0.6667, 0.1831], ["N", 0.3333, 0.1667, 0.1831], ["N", 0.5, 0.5, 0.1831], ["N", 0.6667, 0.8333, 0.1831], ["N", 0.5, 0.0, 0.1831], ["N", 0.6667, 0.3333, 0.1831], ["N", 0.8333, 0.6667, 0.1831], ["N", 0.8333, 0.1667, 0.1831], ["Ga", 0.0, 0.5, 0.2255], ["Ga", 0.1667, 0.8333, 0.2255], ["Ga", 0.0, 0.0, 0.2255], ["Ga", 0.1667, 0.3333, 0.2255], ["Ga", 0.3333, 0.6667, 0.2255], ["Ga", 0.3333, 0.1667, 0.2255], ["Ga", 0.5, 0.5, 0.2255], ["Ga", 0.6667, 0.8333, 0.2255], ["Ga", 0.5, 0.0, 0.2255], ["Ga", 0.6667, 0.3333, 0.2255], ["Ga", 0.8333, 0.6667, 0.2255], ["Ga", 0.8333, 0.1667, 0.2255], ["N", 0.1667, 0.6667, 0.2394], ["N", 0.3333, 1.0, 0.2394], ["N", 0.1667, 0.1667, 0.2394], ["N", 0.3333, 0.5, 0.2394], ["N", 0.5, 0.8333, 0.2394], ["N", 0.5, 0.3333, 0.2394], ["N", 0.6667, 0.6667, 0.2394], ["N", 0.8333, 1.0, 0.2394], ["N", 0.6667, 0.1667, 0.2394], ["N", 0.8333, 0.5, 0.2394], ["N", 0.0, 0.8333, 0.2394], ["N", 1.0, 0.3333, 0.2394], ["H", 0.3333, 1.0, 0.2616], ["H", 0.1667, 0.1667, 0.2616], ["H", 0.3333, 0.5, 0.2616], ["H", 0.5, 0.8333, 0.2616], ["H", 0.6667, 0.6667, 0.2616], ["H", 0.6667, 0.1667, 0.2616], ["H", 0.8333, 0.5, 0.2616], ["H", 0.0, 0.8333, 0.2616], ["H", 1.0, 0.3333, 0.2616], ["O", 0.0317, 0.9911, 0.8107], ["O", 0.2706, 0.6072, 0.6454], ["N", 0.6976, 0.92, 0.8115], ["N", 0.4594, 0.9051, 0.803], ["Al", 0.8008, 0.6067, 0.7839], ["N", 0.8232, 0.603, 0.746], ["Al", 0.9778, 0.1805, 0.6669], ["N", 0.0027, 0.5118, 0.9556], ["O", 0.5103, 0.4832, 0.9593], ["O", 0.7761, 0.8161, 0.6954], ["Al", 0.3939, 0.3796, 0.8591], ["Ti", 0.6436, 0.7163, 0.8289], ["N", 0.2665, 0.0233, 0.8306], ["N", 0.3278, 0.1101, 0.6536], ["Al", 0.7459, 0.9132, 0.8845], ["Ti", 0.5392, 0.81, 0.782], ["Al", 0.1314, 0.704, 0.8733], ["O", 0.2041, 0.2941, 0.7436], ["Al", 0.6681, 0.492, 0.9456], ["N", 0.9529, 0.5266, 0.6968], ["O", 0.7307, 0.0475, 0.9032], ["O", 0.9123, 0.9965, 0.8693], ["Al", 0.9229, 0.5445, 0.837], ["O", 0.709, 0.8511, 0.7579], ["N", 0.8292, 0.6612, 0.9564], ["Al", 0.4963, 0.4551, 0.7027], ["N", 0.557, 0.0336, 0.8582], ["Al", 0.0039, 0.6759, 0.9418], ["O", 0.413, 0.3592, 0.8195], ["O", 0.1619, 0.8234, 0.7937], ["O", 0.2094, 0.2139, 0.8548], ["O", 0.6856, 0.4237, 0.79], ["Al", 0.8331, 0.3417, 0.9439], ["O", 0.1432, 0.3221, 0.6508], ["N", 0.1528, 0.7073, 0.7414], ["O", 0.9824, 0.9659, 0.9577], ["O", 0.0144, 0.2716, 0.8849], ["Ti", 0.9127, 0.3588, 0.7193], ["O", 0.4646, 0.8502, 0.9145], ["N", 0.0225, 0.0344, 0.6594], ["N", 0.7078, 0.1542, 0.8537], ["Al", 0.1754, 0.5343, 0.9436], ["Al", 0.5808, 0.3535, 0.8219], ["O", 0.5282, 0.1701, 0.8126], ["O", 0.2139, 0.5786, 0.7968], ["Al", 0.5071, 0.1549, 0.9499], ["O", 0.2846, 0.4738, 0.8531], ["O", 0.6339, 0.9517, 0.7009], ["N", 0.3328, 0.1405, 0.9565], ["O", 0.9508, 0.2352, 0.7002], ["Al", 0.4692, 0.8445, 0.8427], ["Ti", 0.2268, 0.1548, 0.6773], ["Al", 0.1361, 0.4464, 0.8742], ["O", 0.8141, 0.1274, 0.6489], ["O", 0.5325, 0.6296, 0.6999], ["O", 0.0583, 0.7023, 0.9066], ["N", 0.486, 0.2713, 0.8658], ["Al", 0.3007, 0.7033, 0.7222], ["Ti", 0.8126, 0.5088, 0.6676], ["O", 0.4867, 0.5435, 0.6488], ["O", 0.4923, 0.3721, 0.7362], ["O", 0.1613, 0.3046, 0.8015], ["O", 0.0362, 0.5139, 0.8593], ["Ti", 0.2203, 0.9034, 0.7235], ["Al", 0.1236, 0.6566, 0.7805], ["Al", 0.4389, 0.1063, 0.8474], ["Al", 0.977, 0.6638, 0.7241], ["Al", 0.8529, 0.9268, 0.7914], ["O", 0.5097, 0.9885, 0.6483], ["N", 0.5089, 0.1415, 0.9112], ["O", 0.3316, 0.3551, 0.6866], ["Al", 0.6821, 0.4326, 0.7328], ["O", 0.4742, 0.6137, 0.9136], ["N", 0.8164, 0.6826, 0.653], ["N", 0.668, 0.3326, 0.9592], ["O", 0.7062, 0.3541, 0.6474], ["O", 0.3634, 0.9899, 0.7523], ["Al", 0.8318, 0.2127, 0.8852], ["N", 0.3122, 0.7579, 0.8647], ["O", 0.6591, 0.4961, 0.907], ["O", 0.2624, 0.1059, 0.7144], ["N", 0.1652, 0.052, 0.9062], ["O", 0.6506, 0.8332, 0.6476], ["N", 0.3334, 0.6829, 0.9613], ["Al", 0.6496, 0.689, 0.667], ["Al", 0.8156, 0.8187, 0.9452], ["Al", 0.6557, 0.9826, 0.6639], ["O", 0.7594, 0.7909, 0.9085], ["O", 0.454, 0.7522, 0.742], ["O", 0.7465, 0.439, 0.8478], ["Al", 0.6174, 0.6305, 0.8921], ["O", 0.988, 0.5394, 0.6442], ["Ti", 0.6394, 0.8152, 0.721], ["O", 0.3187, 0.85, 0.6961], ["Ti", 0.1382, 0.6376, 0.6691], ["N", 0.4875, 0.6467, 0.804], ["O", 0.9448, 0.5499, 0.7973], ["Al", 0.3744, 0.4536, 0.9337], ["O", 0.8042, 0.2337, 0.797], ["O", 0.2184, 0.5443, 0.9061], ["O", 0.1999, 0.8126, 0.6467], ["O", 0.0224, 0.7281, 0.8466], ["O", 0.24, 0.5663, 0.6964], ["O", 0.3481, 0.3511, 0.9021], ["N", 0.0505, 0.8321, 0.7034], ["Ti", 0.3546, 0.995, 0.7909], ["Ti", 0.2173, 0.156, 0.8137], ["Al", 0.1558, 0.9965, 0.9443], ["N", 0.7466, 0.3112, 0.7372], ["Al", 0.0877, 0.8721, 0.8226], ["O", 0.8452, 0.2051, 0.9591], ["Al", 0.8221, 0.3697, 0.775], ["O", 0.6716, 0.8288, 0.9621], ["O", 0.6608, 0.4706, 0.6948], ["O", 0.9965, 0.3918, 0.7568], ["Al", 0.3477, 0.9545, 0.6632], ["Ti", 0.3002, 0.4938, 0.8116], ["O", 0.1353, 0.8349, 0.9596], ["N", 0.8006, 0.739, 0.807], ["Ti", 0.6685, 0.0882, 0.8156], ["O", 0.5694, 0.5508, 0.8572], ["Al", 0.5536, 0.0169, 0.8982], ["Al", 0.3209, 0.2304, 0.7443], ["Ti", 0.0781, 0.1264, 0.8822], ["Al", 0.302, 0.4882, 0.668], ["Ti", 0.3612, 0.1824, 0.9037], ["Al", 0.9331, 0.8522, 0.6781], ["N", 0.5828, 0.7861, 0.8663], ["O", 0.2171, 0.4003, 0.9557], ["O", 0.9442, 0.0824, 0.7692], ["O", 0.8019, 0.3365, 0.9044], ["O", 0.5133, 0.0034, 0.9642], ["Al", 0.6664, 0.3632, 0.8836], ["Ti", 0.0612, 0.2616, 0.7663], ["Al", 0.3969, 0.6954, 0.8907], ["Ti", 0.4992, 0.8309, 0.9518], ["O", 0.2972, 0.1505, 0.7785]]}, "definitions": "The barrier for holes is the channel's valence edge less the insulator's, and that for electrons is the insulator's conduction edge less the channel's. By our own rule, the glass's valence edge passes over one filled level for every 20 anions, which in oxides usually puts it 0.2 to 0.7 eV under the highest, and with nitrogen can put it further. Its conduction edge passes over up to as many empty levels that are spread over fewer than ten atoms.", "run_times": ["r²SCAN and HSE06 on the channel's crystal (4 atoms): 11 s on 16 vCPUs (Intel Xeon).", "melt, quench and vibrations of the glass with PET-MAD, 6 runs (122 atoms): 1,726 to 3,180 s each on 4 vCPUs (AMD EPYC).", "r²SCAN relaxation of the glass in the DFT code, 6 runs (122 atoms): 132 to 579 s each on 16 vCPUs (AMD EPYC, Intel Xeon).", "levels of the glass in the DFT code, once with HSE06 and twice with dielectric-dependent PBE0, 6 runs (122 atoms): 209 to 655 s each on 16 vCPUs (AMD EPYC, Intel Xeon).", "melt and quench of the insulator on the channel with PET-MAD, 10 runs (305 atoms): 1,195 to 13,867 s each on 16 vCPUs (AMD EPYC, Intel Xeon).", "r²SCAN relaxation of the stack in the DFT code, 10 runs (395 atoms): 395 to 746 s each on 16 vCPUs (AMD EPYC, Intel Xeon)."]}